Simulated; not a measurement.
{"title": "A matched pair for the selective deposition of Mo: MoOCl₄, with BuPO₃H₂ as the inhibitor, on TiN(100) and on Al₂O₃", "precursor": "MoOCl₄ [tetrachlorooxomolybdenum]", "inhibitor": "BuPO₃H₂ [butylphosphonic acid]", "co-reactant": "H₂ [hydrogen]", "series": ["Selective deposition: each precursor, after BuPO₃H₂ [butylphosphonic acid], on two surfaces. The first is bare TiN(100), and the second is amorphous Al₂O₃ with 7.2 OH per nm²", "Selective deposition: MoOCl₄ [tetrachlorooxomolybdenum], after each inhibitor, on two surfaces. The first is bare TiN(100), and the second is amorphous Al₂O₃ with 7.2 OH per nm²"], "method": "Plane-wave PAW DFT, on periodic slabs. Learned potentials quenched any glass and proposed the poses and paths, and r²SCAN+rVV10 refined the lowest, so it gives the structures, bond lengths and charges. The other functionals' energies are single points on those structures, with hybrids only where the slab has a gap. A lower pose or path may exist, and only a few sorts of first reaction were searched. On a layer those were up to three sorts at what is left of the surface, and one attack on the inhibitor.", "known_errors": "Such calculations failed our test of whether they predict a measured selectivity. A kinetic rule, which we fixed beforehand, turned their energies into a call of growth on one surface, on the other, or with no selectivity. It was right for 22 of 50 published cases (44%), where always saying “no selectivity” is right for 25. Of the 25 selective cases it got 6 and had 3 backwards, and it called 9 of the other 25 selective. Where all the functionals agreed it was right for 19 of 38. On 24 further cases it got 11, as does that same guess. This tests the slabs, the energies and that rule together, and says nothing of any one energy's accuracy. The simpler comparisons of rates that are given here weren't tested themselves, and neither they nor the methods' agreement should be read as a forecast of whether or where a film grows. Each surface is one small, ideal patch, which is taken to stay as it is. A rate is that of the most reactive site that was found, however scarce, so a face with few such sites can seem as reactive as one with many. Steps, grain boundaries, dirt, later reactions, the precursor's decomposition in the gas and the growth of nuclei are left out, so a ratio of first steps' rates isn't a film's selectivity. This method's transition states missed our check against measurements: r²SCAN+rVV10 put 18 of 19, mostly of small molecules on silicon and metals, lower against the gas than experiments do, and was off by 0.38 eV on average (76% of their mean size, or 3.7 decades in a rate at 250 °C), and rev-vdW-DF2 by 0.30 eV (59%). A second check judged r²SCAN+rVV10's mean errors by pass marks that we fixed beforehand. Its measurements are mostly of small molecules, and its desorptions mostly of weakly bound ones, near 200 K. The 55 free-energy barriers to desorption from metals were 22% off, mostly too high, which passes, but is no better than guessing one value for all (rev-vdW-DF2 was 30% off, mostly too low, and misses). Without Au and Ag r²SCAN+rVV10's error is 32%, which would miss. The 31 on bare oxides and graphite were 18% off, which passes (rev-vdW-DF2 was 29% off, and misses). The 20 prefactors of desorption were 1.5 decades off, mostly too high, which only just passes, but is no better than guessing one value for all. The 16 free-energy barriers to a first reaction on metals were 26% off, mostly too low, which misses (rev-vdW-DF2 was 26% off, mostly too low, and misses). The 14 free-energy barriers to a layer's decomposition on metals were 51% off, mostly too high, which misses, and is no better than guessing one value for all (rev-vdW-DF2 was 50% off, and misses). The worst was four times too high, in a perfect layer that left its fragments no free site, and 3 more layers gave no value. The 10 chances that a precursor reacts at a collision were 4.2 decades off, too high in 8, which misses, and is no better than guessing one value for all (rev-vdW-DF2 was 4.0 decades off, too high in 8, and misses). About half of those references are our estimates from the dose that saturates a face, whereas the calculation is for its best site. The 12 chances that H₂ or CH₄ reacts at a collision with a metal were 1.6 decades off, too high in 12, which passes (rev-vdW-DF2 was 1.0 decades off, too high in 10, and passes). The 43 full layers' densities were 27% off, which misses. On metals the outcome was right for 42 of 43 molecules that react on heating, and 18 of 27 that leave whole, which misses. Another 5 of its slowest cases hadn't ended. No rate was checked for a precursor of Mo, Ru or Hf, on a native oxide, or for any precursor on a layer. The Al₂O₃ slab isn't in its lowest form. The values here count from the slab as it was prepared, unless they say otherwise.", "definitions": "Energies are electronic ones, in eV, with no zero-point term. A binding energy, a top and a reaction energy count from the surface and the molecule apart, and are negative where they lie lower. A reaction's top is its highest saddle, or what stands in for one, and its products may lie higher still. Its barrier is that top above the whole molecule's bound state, as it's given. No barrier was searched between that state and the gas or a path's start, so the desorption barrier is taken as the binding's size. A reaction's values are those of the site where its path was followed, and its product may lie lower at another. A table of the fastest reaction's rates takes each method's own fastest at each temperature. But on a layer each reaction's way in from the gas was followed too, and gives the top where it's the harder step. A layer's loss counts from the intact layer, with any co-reactant apart. It's that of one of the better-held molecules, so a weaker one may go sooner, and the last ones later. A method that has no value for it is given r²SCAN+rVV10's in the fates. Those and the uptakes are a freshly dosed layer's, before any co-reactant. A star marks what is bound to the surface, and ·H a molecule or ligand that has taken up a hydrogen.", "rates": {"about": "Rates are by transition-state theory, from each named method's energies on r²SCAN+rVV10's structures, with a value for each temperature. The spread is the range of the methods' logarithms. rev-vdW-DF2 and optB88-vdW are close kin, so their agreement shows little. Gases are ideal, with their translation, rigid rotation, symmetry number and spin. Calculated vibrations are r²SCAN+rVV10's harmonic ones, of the whole molecule and of the surface's light atoms that it engages. A small imaginary one counts as real, and any under 50 cm⁻¹ is raised to that. Vibrations from the clean face are r²SCAN+rVV10's harmonic ones for the same sort of state without the inhibitor, so they leave out any entropy that crowding takes. Estimated vibrations come from a rule of ours, which turns a gas's rigid motions into soft vibrations and is fitted to calculated ones, so their prefactors are only typical ones. On 919 calculated states, most of them outside that fit, it misses the free energy's thermal part by 12% on average (about 13-fold in a rate at 280 °C), and by far more with bulky ligands, so it's shifted to match a like calculated state where there is one. Every site is taken to cover 0.2 nm², to match the calculated one, to ignore its neighbours and to trap each molecule that strikes it while it's empty. Desorption follows from that by detailed balance. “At once” marks a constant over kT/h, about 10¹³ s⁻¹, where this theory fails and no spread is given. A reaction's rate is how fast an unreacted site is converted for good, if that were its only reaction. A product can fall back until its by-product leaves, or until a further step uses it up, which is assumed to take a second. Only the time that a site spends unreacted is counted, so a rate can exceed that step's. A reaction with no barrier, whose product lies below the bound molecule, is taken straight from the gas, with no wait as that molecule, so its rate is an upper limit. A layer's group that leaves as a molecule counts as lost only once it's in the gas. An H atom that splits off an arriving molecule on a metal is assumed not to return. The rate includes the wait for a molecule, so it can't exceed the collisions, and methods that all reach that limit may still differ on the barrier. Tunnelling, other conformers and a weakly bound molecule's free gliding are left out, so the spread isn't the whole error. These are single steps on an ideal face, and not rates of growth.", "celsius": [250, 400, 550], "pressures_Pa": {"precursor": 10, "inhibitor": 100, "co-reactant": 100}}, "surfaces": {"TiN(100)": {"is": "bare TiN(100)", "work_function_eV": {"r²SCAN+rVV10": 2.79}}, "Al₂O₃": {"is": "amorphous Al₂O₃ with 7.2 OH per nm²", "note": "This is one patch of 1.1 nm² of one glass, whose sites differ from each other and from other patches'.", "slab's_band_edges_from_the_vacuum_eV": {"r²SCAN+rVV10": {"highest_filled": -6.72, "lowest_empty": -2.14}, "HSE06-D3(BJ)": {"highest_filled": -7.6, "lowest_empty": -1.92}}}}, "precursor_on_the_clean_surfaces": {"TiN(100)": {"cell": "1.16 nm², 104 atoms before the gas, 3×3 k-points and 540 eV", "doubts": ["Some of these results are doubtful; see the notes after them."], "whole_molecule": {"held_by": "1 bond between its O and the face's Ti, 3 bonds between its Cl and the face's Ti and 1 bond between its Mo and the face's N", "shortest_distances_Å": {"its O to the face's Ti": 1.75, "its Cl to the face's Ti": 2.41, "its Mo to the face's N": 2.2}, "its_most_stretched_bond": "Mo–O, by 22%", "bader_charge_of_the_bound_molecule_e": -1.71, "binding_energy_eV": {"r²SCAN+rVV10": -6.12, "rev-vdW-DF2": -5.04, "optB88-vdW": -5.32, "spread": "1.08 eV (18%)"}, "vibrations": "calculated", "desorption": {"log10_prefactor_per_second_at_400_C": 18.3, "log10_rate_constant_per_second": {"r²SCAN+rVV10": [-39.4, -26.5, -18.4], "rev-vdW-DF2": [-29.1, -18.5, -11.8], "optB88-vdW": [-31.7, -20.5, -13.5], "spread": [10.3, 8.0, 6.6]}}}, "fastest_reaction_by_r²SCAN+rVV10_at_400_C": {"equation": "MoOCl₄ → MoOCl₃* + Cl*", "doubts": ["Some of these results are doubtful; see the notes after them."], "sort": "scission of its Mo–Cl bond", "lengths_at_its_top_Å": {"Mo–Cl, parting": 3.35}, "bader_charge_of_the_gas's_atoms_at_its_end_e": -2.06, "reaction_energy_eV": {"r²SCAN+rVV10": -6.42, "rev-vdW-DF2": -5.38, "optB88-vdW": -5.67, "spread": "1.04 eV (16%)"}, "vibrations": "calculated", "log10_prefactor_per_second_at_400_C": 12.6, "notes_on_the_results": {"doubts": ["By r²SCAN+rVV10 at 400 °C its product mostly falls back, so its rate rests on the assumed further step, and would be higher if that is quicker."]}}, "notes_on_the_results": {"doubts": ["The bound molecule has a bond far longer than in the gas (Mo–O, by 22%), so it's only loosely called whole."]}}, "Al₂O₃": {"doubts": ["Some of these results are doubtful; see the notes after them."], "whole_molecule": {"held_by": "1 bond between its Mo and the face's O, 2 hydrogen bonds between its Cl and the face's H and 1 hydrogen bond between its O and the face's H", "shortest_distances_Å": {"its Mo to the face's O": 2.04, "its Cl to the face's H": 2.07, "its O to the face's H": 2.22}, "its_most_stretched_bond": "Mo–Cl, by 12%", "bader_charge_of_the_bound_molecule_e": -0.23, "binding_energy_eV": {"r²SCAN+rVV10": -1.62, "rev-vdW-DF2": -1.32, "optB88-vdW": -1.55, "HSE06-D3(BJ)": -1.74, "spread": "0.42 eV (26%)"}, "vibrations": "calculated", "desorption": {"log10_prefactor_per_second_at_400_C": 17.5, "log10_rate_constant_per_second": {"r²SCAN+rVV10": [3.6, 6.7, 8.7], "rev-vdW-DF2": [6.5, 9.0, 10.5], "optB88-vdW": [4.3, 7.2, 9.1], "HSE06-D3(BJ)": [2.4, 5.8, 7.9], "spread": [4.1, 3.2, 2.6]}}}, "fastest_reaction_by_r²SCAN+rVV10_at_400_C": {"equation": "O–H* + MoOCl₄ → O–MoOCl₃* + HCl", "sort": "exchange of its Cl with the face's O–H", "lengths_at_its_top_Å": {"O–H, parting": 1.22, "H–Cl, forming": 1.55, "Mo–O, forming": 1.88}, "reaction_energy_with_the_by_product_in_the_gas_eV": {"r²SCAN+rVV10": -1.16, "rev-vdW-DF2": -0.96, "optB88-vdW": -1.11, "HSE06-D3(BJ)": -1.36, "spread": "0.40 eV (34%)"}, "the_same_with_the_product_settled_to_a_lower_form_which_the_rates_do_not_use_eV": {"r²SCAN+rVV10": -1.3, "rev-vdW-DF2": -1.1, "optB88-vdW": -1.3, "HSE06-D3(BJ)": -1.56, "spread": "0.46 eV (35%)"}, "desorption_barrier_of_the_by_product_eV": {"r²SCAN+rVV10": 0.53, "rev-vdW-DF2": 0.45, "optB88-vdW": 0.54, "HSE06-D3(BJ)": 0.54, "spread": "0.09 eV (17%)"}, "vibrations": "calculated", "log10_prefactor_per_second_at_400_C": 13.2}, "other_reactions": [{"equation": "MoOCl₄ → MoOCl₃* + Cl*", "doubts": ["Some of these results are doubtful; see the notes after them."], "r²SCAN+rVV10": {"reaction_energy_eV": -1.38}, "notes_on_the_results": {"doubts": ["At 400 °C its product mostly falls back.", "Its saddle is very loose, or another motion's."]}}], "notes_on_the_results": {"doubts": ["One of the face's protons moved to, or well towards, another atom under the bound molecule. The binding includes that, and no barrier to it was searched for."]}}}, "inhibitor_on_the_clean_surfaces": {"TiN(100)": {"cell": "1.16 nm², 104 atoms before the gas, 3×3 k-points and 540 eV", "whole_molecule": {"held_by": "1 bond between its P and the face's N and 3 bonds between its O and the face's Ti", "shortest_distances_Å": {"its P to the face's N": 1.66, "its O to the face's Ti": 2.11}, "its_most_stretched_bond": "P–O, by 15%", "bader_charge_of_the_bound_molecule_e": -0.02, "binding_energy_eV": {"r²SCAN+rVV10": -1.8, "rev-vdW-DF2": -1.46, "optB88-vdW": -1.58, "spread": "0.34 eV (19%)"}, "vibrations": "calculated", "desorption": {"log10_prefactor_per_second_at_400_C": 20.7, "log10_rate_constant_per_second": {"r²SCAN+rVV10": [4.7, 8.3, 10.5], "rev-vdW-DF2": [7.9, 10.8, 12.5], "optB88-vdW": [6.7, 9.9, 11.8], "spread": [3.2, 2.5, 2.0]}}}, "fastest_reaction_by_r²SCAN+rVV10_at_400_C": {"equation": "BuPO₃H₂ → O₂P(OH)Bu* + H*, by O–H scission, with the H going to the face's N", "doubts": ["Some of these results are doubtful; see the notes after them."], "sort": "scission of its O–H bond at the face's N", "bader_charge_of_the_gas's_atoms_at_its_end_e": -0.43, "reaction_energy_eV": {"r²SCAN+rVV10": -2.67, "rev-vdW-DF2": -2.26, "optB88-vdW": -2.5, "spread": "0.41 eV (15%)"}, "vibrations": "calculated", "notes_on_the_results": {"doubts": ["No barrier was found on the path to its product, so its rate is an upper limit."]}}, "notes_on_the_results": {"doubts": ["The bound molecule's P has become five-fold, by a covalent bond to the face's N. The binding includes that addition, and no barrier to it was searched for."]}}, "Al₂O₃": {"whole_molecule": {"held_by": "1 bond between its O and the face's Al, 2 hydrogen bonds between its H and the face's O and 1 hydrogen bond between its O and the face's H", "shortest_distances_Å": {"its O to the face's Al": 1.85, "its H to the face's O": 1.35, "its O to the face's H": 1.85}, "its_most_stretched_bond": "O–H, by 15%", "bader_charge_of_the_bound_molecule_e": -0.11, "binding_energy_eV": {"r²SCAN+rVV10": -2.61, "rev-vdW-DF2": -2.4, "optB88-vdW": -2.61, "HSE06-D3(BJ)": -2.58, "ωB97M-V": -2.54, "spread": "0.21 eV (8%)"}, "vibrations": "calculated", "desorption": {"log10_prefactor_per_second_at_400_C": 22.0, "log10_rate_constant_per_second": {"r²SCAN+rVV10": [-2.8, 2.8, 6.3], "rev-vdW-DF2": [-0.7, 4.4, 7.6], "optB88-vdW": [-2.8, 2.8, 6.2], "HSE06-D3(BJ)": [-2.5, 3.0, 6.4], "ωB97M-V": [-2.1, 3.3, 6.7], "spread": [2.1, 1.6, 1.4]}}}, "fastest_reaction_by_r²SCAN+rVV10_at_400_C": {"equation": "OH* + BuPO₃H₂ → O₂P(OH)Bu* + H₂O (one of its paths)", "doubts": ["Some of these results are doubtful; see the notes after them."], "sort": "condensation of its O–H with the face's O–H group", "lengths_at_its_top_Å": {"O–H, parting": 1.71, "H–O, forming": 1.0, "Al–O, forming": 2.42}, "reaction_energy_with_the_by_product_in_the_gas_eV": {"r²SCAN+rVV10": -1.39, "rev-vdW-DF2": -1.21, "optB88-vdW": -1.38, "HSE06-D3(BJ)": -1.47, "ωB97M-V": -1.46, "spread": "0.26 eV (19%)"}, "the_same_with_the_product_settled_to_a_lower_form_which_the_rates_do_not_use_eV": {"r²SCAN+rVV10": -1.75, "rev-vdW-DF2": -1.56, "optB88-vdW": -1.75, "HSE06-D3(BJ)": -1.79, "ωB97M-V": -1.86, "spread": "0.30 eV (17%)"}, "desorption_barrier_of_the_by_product_eV": {"r²SCAN+rVV10": 1.06, "rev-vdW-DF2": 0.96, "optB88-vdW": 1.01, "HSE06-D3(BJ)": 0.94, "ωB97M-V": 1.0, "spread": "0.12 eV (11%)"}, "vibrations": "calculated", "log10_prefactor_per_second_at_400_C": 13.7, "notes_on_the_results": {"doubts": ["On its path the molecule comes near its periodic image, so the values include that contact."]}}, "other_reactions": [{"equation": "BuPO₃H₂ → O₂P(OH)Bu* + H*, by O–H scission", "doubts": ["Some of these results are doubtful; see the notes after them."], "notes_on_the_results": {"doubts": ["At 400 °C its product mostly falls back.", "Its reaction energy is that of a lower form of the product, to which no way was calculated."]}}, {"equation": "OH* + BuPO₃H₂ → O₂P(OH)Bu* + H₂O (one of its paths)", "doubts": ["Some of these results are doubtful; see the notes after them."], "r²SCAN+rVV10": {"reaction_energy_with_the_by_product_in_the_gas_eV": -0.49, "the_same_with_the_product_settled_to_a_lower_form_which_the_rates_do_not_use_eV": -1.19}, "notes_on_the_results": {"doubts": ["No barrier was found.", "Its rate has the by-product leave before the product takes its settled form, which has more bonds to the face. If the two go together, the reaction may last more readily than its rate says, by up to 6.3 decades in r²SCAN+rVV10 at 250 °C."]}}]}}, "inhibitor_layers": {"TiN(100)": {"form": "a layer of PC₄H₁₀O₃ from BuPO₃H₂, held by O–Ti bonds (BuPO₃H₂ → PC₄H₁₀O₃* + ½ H₂)", "doubts": ["Some of these results are doubtful; see the notes after them."], "molecules_in_the_cell": 10, "molecules_per_nm2": 5.6, "height_Å": 8.7, "bonds_to_the_face": {"O–Ti": {"for_each_molecule": 2.0, "mean_Å": 2.04}}, "share_of_the_face_hidden_from_above": 1.0, "widest_opening_from_above_Å": 0.0, "widest_opening_with_one_missing_Å": 1.9, "energy_of_adding_the_first_eV": {"r²SCAN+rVV10": -3.25, "rev-vdW-DF2": -2.82, "optB88-vdW": -3.09, "spread": "0.43 eV (13%)"}, "loss_by_heat": {"equation": "2 PC₄H₁₀O₃* → PC₄H₁₀O₂* + PC₄H₉O₃* + HO*", "doubts": ["An acid's layer on a metal may also decompose by C–H scission, which wasn't searched, and so may go far sooner than this.", "Some of these results are doubtful; see the notes after them."], "reaction_energy_eV": {"r²SCAN+rVV10": 2.65, "rev-vdW-DF2": 2.56, "optB88-vdW": 2.51, "spread": "0.14 eV (5%)"}, "vibrations": "calculated and estimated", "log10_rate_of_crossing_its_top_per_molecule_per_second": {"r²SCAN+rVV10": [-12.8, -7.0, -3.3], "rev-vdW-DF2": [-11.9, -6.2, -2.7], "optB88-vdW": [-11.7, -6.2, -2.6], "spread": [1.1, 0.8, 0.7]}, "notes_on_the_results": {"doubts": ["By r²SCAN+rVV10 at 400 °C its product mostly falls back, so its rate of crossing is an upper limit on its decomposing by this path.", "In 2 PC₄H₁₀O₃* → PC₄H₁₀O₂* + PC₄H₉O₃* + HO* nothing was followed to the gas. Its products lie where the path ended, which may be far above their lowest places. So the molecule may decompose nearly as fast as it crosses that top."]}}, "loss_by_H₂": {"equation": "C₄H₁₀O₃P* + H₂ → BuPO₃H₂ + H*", "doubts": ["Some of these results are doubtful; see the notes after them."], "reaction_energy_with_the_by_product_in_the_gas_eV": {"r²SCAN+rVV10": 4.03, "rev-vdW-DF2": 3.61, "optB88-vdW": 4.04, "spread": "0.43 eV (11%)"}, "vibrations": "calculated", "log10_rate_per_molecule_per_second": {"r²SCAN+rVV10": [-26.5, -17.8, -13.1], "rev-vdW-DF2": [-22.6, -16.4, -12.8], "optB88-vdW": [-26.5, -17.8, -13.2], "spread": [3.9, 1.4, 0.4]}, "notes_on_the_results": {"doubts": ["A stretch of its way has no located saddle, and a higher one may lie there.", "This is of H₂'s binding. No bound state of the whole molecule was found."]}}, "notes_on_the_results": {"doubts": ["The program warned of the cell with 6 molecules (density in vacuum).", "The program warned of the cell with 7 molecules (density in vacuum).", "The program warned of the cell with 8 molecules (density in vacuum).", "The program warned of the cell with 9 molecules (density in vacuum).", "The program warned of the cell with 10 molecules (density in vacuum).", "The program warned of the cell with 11 molecules (density in vacuum).", "The program warned of the layer with a hole (density in vacuum)."]}}}, "precursor_on_a_full_layer": {"TiN(100)": {"doubts": ["Some of these results are doubtful; see the notes after them."], "whole_molecule": {"held_by": "the charge that it has traded with the surface, with no bond or hydrogen bond, going by distances", "shortest_distances_Å": {"its Mo to an inhibitor's H": 2.89}, "height_of_its_Mo_above_the_undisturbed_layer's_highest_heavy_atom_Å": 3.1, "bader_charge_of_the_bound_molecule_e": -0.65, "binding_energy_eV": {"r²SCAN+rVV10": -1.49, "rev-vdW-DF2": -1.19, "optB88-vdW": -1.42, "spread": "0.30 eV (20%)"}, "vibrations": "estimated", "desorption": {"log10_prefactor_per_second_at_400_C": 16.6, "log10_rate_constant_per_second": {"r²SCAN+rVV10": [3.6, 6.5, 8.3], "rev-vdW-DF2": [6.5, 8.8, 10.2], "optB88-vdW": [4.3, 7.1, 8.8], "spread": [2.9, 2.3, 1.9]}}}, "notes_on_the_results": {"doubts": ["The bound precursor is partly or wholly an ion, with no bond to the face or the layer. Such ions repel, so this binding holds only for about one to a cell, and doesn't show that they would fill the sites. No hybrid checked that transfer of charge, which semilocal functionals tend to overstate."]}}, "Al₂O₃": {"note": "These take the layer as given, though r²SCAN+rVV10 doesn't show it to stay at 250 or 400 or 550 °C.", "not_searched": ["The clean face's reaction MoOCl₄ → MoOCl₃* + Cl* wasn't searched here."], "whole_molecule": {"held_by": "no bond or hydrogen bond, going by distances", "shortest_distances_Å": {"its Cl to an inhibitor's H": 2.81}, "height_of_its_Mo_above_the_undisturbed_layer's_highest_heavy_atom_Å": -0.4, "bader_charge_of_the_bound_molecule_e": -0.02, "binding_energy_eV": {"r²SCAN+rVV10": -0.48, "rev-vdW-DF2": -0.44, "optB88-vdW": -0.68, "HSE06-D3(BJ)": -0.58, "spread": "0.24 eV (50%)"}, "vibrations": "estimated", "desorption": {"log10_rate_constant_per_second": {"r²SCAN+rVV10": ["at once", "at once", "at once"], "rev-vdW-DF2": ["at once", "at once", "at once"], "optB88-vdW": [11.4, 12.6, "at once"], "HSE06-D3(BJ)": [12.3, "at once", "at once"]}}}, "notes_on_the_results": {"doubts": ["The search met a form of the layer that lies 0.35 eV below the one that it was given, and its energies count from that."]}}}, "precursor_on_a_layer_with_one_molecule_missing": {"TiN(100)": {"doubts": ["Some of these results are doubtful; see the notes after them."], "whole_molecule": {"held_by": "the charge that it has traded with the surface, with no bond or hydrogen bond, going by distances", "shortest_distances_Å": {"its Mo to an inhibitor's H": 2.92}, "height_of_its_Mo_above_the_undisturbed_layer's_highest_heavy_atom_Å": 0.1, "bader_charge_of_the_bound_molecule_e": -0.87, "binding_energy_eV": {"r²SCAN+rVV10": -1.96, "rev-vdW-DF2": -1.45, "optB88-vdW": -1.8, "spread": "0.51 eV (26%)"}, "vibrations": "estimated", "desorption": {"log10_prefactor_per_second_at_400_C": 16.6, "log10_rate_constant_per_second": {"r²SCAN+rVV10": [-0.9, 3.0, 5.5], "rev-vdW-DF2": [4.0, 6.8, 8.6], "optB88-vdW": [0.6, 4.2, 6.4], "spread": [4.9, 3.8, 3.1]}}}, "fastest_reaction_by_r²SCAN+rVV10_at_400_C": {"equation": "[C₄H₉O₃P]H* + MoOCl₄ → [C₄H₉O₃P]MoOCl₃* + HCl, where the inhibitor's group is in square brackets", "sort": "an attack at the inhibitor's own O–H", "lengths_at_its_top_Å": {"O–H, parting": 1.06, "H–Cl, forming": 1.72, "Mo–O, forming": 2.44}, "reaction_energy_with_the_by_product_in_the_gas_eV": {"r²SCAN+rVV10": -1.68, "rev-vdW-DF2": -0.45, "optB88-vdW": -0.92, "spread": "1.23 eV (73%)"}, "desorption_barrier_of_the_by_product_eV": {"r²SCAN+rVV10": 0.48, "rev-vdW-DF2": 0.43, "optB88-vdW": 0.5, "spread": "0.07 eV (15%)"}, "vibrations": "estimated", "log10_prefactor_per_second_at_400_C": 10.9}, "note_on_the_rates": "They take the molecule to wait as the bound ion, whose coverage isn't known. An empty site's rate, which is an upper limit, has a log10 of 4.0 at 400 °C in r²SCAN+rVV10.", "notes_on_the_results": {"doubts": ["The bound precursor is partly or wholly an ion, with no bond to the face or the layer. Such ions repel, so this binding holds only for about one to a cell, and doesn't show that they would fill the sites. No hybrid checked that transfer of charge, which semilocal functionals tend to overstate."]}}, "Al₂O₃": {"note": "These take the layer as given, though r²SCAN+rVV10 doesn't show it to stay at 250 or 400 or 550 °C.", "not_searched": ["The clean face's reaction MoOCl₄ → MoOCl₃* + Cl* wasn't searched here."], "whole_molecule": {"held_by": "hydrogen bonding of its Cl to an inhibitor's H", "shortest_distances_Å": {"its Cl to an inhibitor's H": 2.42}, "height_of_its_Mo_above_the_undisturbed_layer's_highest_heavy_atom_Å": -1.1, "bader_charge_of_the_bound_molecule_e": -0.03, "binding_energy_eV": {"r²SCAN+rVV10": -0.63, "rev-vdW-DF2": -0.54, "optB88-vdW": -0.8, "HSE06-D3(BJ)": -0.69, "spread": "0.26 eV (41%)"}, "vibrations": "estimated", "desorption": {"log10_prefactor_per_second_at_400_C": 16.6, "log10_rate_constant_per_second": {"r²SCAN+rVV10": [11.9, 13.0, "at once"], "rev-vdW-DF2": [12.7, "at once", "at once"], "optB88-vdW": [10.3, 11.7, 12.6], "HSE06-D3(BJ)": [11.3, 12.5, 13.2], "spread": [2.4, null, null]}}}, "fastest_reaction_by_r²SCAN+rVV10_at_400_C": {"equation": "[C₄H₉O₃P]H* + MoOCl₄ → [C₄H₉O₃P]MoOCl₃* + HCl, where the inhibitor's group is in square brackets", "doubts": ["Some of these results are doubtful; see the notes after them."], "sort": "an attack at the inhibitor's own O–H", "lengths_at_its_top_Å": {"O–H, parting": 1.28, "H–Cl, forming": 1.5, "Mo–O, forming": 2.01}, "reaction_energy_with_the_by_product_in_the_gas_eV": {"r²SCAN+rVV10": -0.33, "rev-vdW-DF2": -0.3, "optB88-vdW": -0.53, "HSE06-D3(BJ)": -0.38, "spread": "0.23 eV (70%)"}, "desorption_barrier_of_the_by_product_eV": {"r²SCAN+rVV10": 0.15, "rev-vdW-DF2": 0.14, "optB88-vdW": 0.19, "HSE06-D3(BJ)": 0.19, "spread": "0.05 eV (33%)"}, "vibrations": "calculated and estimated", "log10_prefactor_per_second_at_400_C": 11.9, "notes_on_the_results": {"doubts": ["Its product's acid group has another O that could also bond to the Mo. That chelate wasn't searched for, and may be lower.", "The search met a form of the layer that lies 0.96 eV below the one that it was given, and its energies count from that."]}}, "notes_on_the_results": {"doubts": ["The search met a form of the layer that lies 0.82 eV below the one that it was given, and its energies count from that.", "The search took the layer to a still lower form. Relaxed alone in r²SCAN+rVV10, it lies 0.37 eV lower for the bound precursor, and that energy counts from it. No barrier to the layer's change was calculated."]}}}, "comparison": {"about": "These are calculated steps on ideal slabs, and no forecast of whether or where a film grows, even where the methods agree. A rule that we built on such steps called 22 of 50 published cases of selective deposition rightly (44%), where always saying “no selectivity” gets 25. What follows comes from the same states as the rates above. The precursor's uptake is how often an empty site gains it for at least a second. Where the bound molecule stays that long, every collision is assumed to count, less any that a calculated saddle before that state turns back. Otherwise it's the collisions times the chance of its likeliest reaction that leaves its central atom there. It has a range where a product can fall back or carry that atom off, or where the whole molecule, if it ignored its neighbours, would fill most sites but leaves within a second, as the further step that uses that state up takes a second or no time. Where r²SCAN+rVV10 has a by-product leave within that second, its calculated exit is the further step, and gives no range. By our own criterion the inhibitor stays where a lone molecule takes the layer's form within 100 s at 100 Pa, and then can't return to the gas within a second. A form that loses an H to a metal, or an acidic one to a bare metallic nitride's N or a metal's adsorbed O (whose hop to the metal is assumed), stays instead unless it's over 0.2 eV uphill in free energy, with that H adsorbed or gone as H₂ at 0.1 Pa, and always where we lack the H's energy. The layer is then taken to be complete, unless heat removes one of its molecules, or takes one over the top of a scission on a metal (other than a β hydrogen's), within a second, which may only thin it, and the precursor then has no rate. Nor has it where a form that wouldn't last crosses such a top, or loses one of two fragments other than H, sooner than it returns to the gas. Otherwise, where no form stays the surface is taken to be clean, though a few molecules may still break there, and where only another form does, whose layer wasn't calculated, the precursor has no rate. A layer is full by our own cut-off on what a further molecule gains, and a missing molecule's site is as it was before the inhibitor came. Further bonds, cross-links and reactions of a molecule's leftover ligands are left out, and only a few sorts of loss were searched. A form that has given off a by-product is assumed not to return, though on a hydroxylated oxide it might, by taking a neighbouring OH's proton.", "the_inhibitor's_fate": {"TiN(100)": {"note": "These leave out a possible way of decomposing, which wasn't searched.", "r²SCAN+rVV10": ["stays", "stays", "stays"], "rev-vdW-DF2": ["stays", "stays", "stays"], "optB88-vdW": ["stays", "stays", "stays"]}, "Al₂O₃": {"r²SCAN+rVV10": ["thins or decomposes", "thins or decomposes", "thins or decomposes"], "rev-vdW-DF2": ["thins or decomposes", "thins or decomposes", "thins or decomposes"], "optB88-vdW": ["thins or decomposes", "thins or decomposes", "thins or decomposes"], "HSE06-D3(BJ)": ["thins or decomposes", "thins or decomposes", "thins or decomposes"], "ωB97M-V": ["thins or decomposes", "thins or decomposes", "thins or decomposes"]}}, "log10_of_the_precursor's_uptake_on_TiN(100)_over_that_on_Al₂O₃": {"without the inhibitor": {"r²SCAN+rVV10": [0.0, 0.0, 0.0], "rev-vdW-DF2": [0.0, 0.0, 0.0], "optB88-vdW": [0.0, 0.0, 0.0], "spread": [0.0, 0.0, 0.0]}}, "at_400_C": {"the inhibitor": "By r²SCAN+rVV10, on TiN(100) the inhibitor stays, and on Al₂O₃ it thins or decomposes. On TiN(100) the layer's form lasts only if the H that it loses is carried off. On TiN(100) the layer may decompose far sooner than calculated, by a scission that wasn't searched. On Al₂O₃ heat removes a better-held molecule of the layer in very roughly 10^-7 s (BuPO₃H₂* → BuPO₃H₂, +1.9 eV). What that leaves can differ from the calculated gap.", "without the inhibitor": "By r²SCAN+rVV10, on TiN(100) the precursor binds by 6.1 eV and stays, and is assumed to be taken up at every collision, which is an upper limit, as any barrier on its way in is left out. On TiN(100) its bound state already has a bond far longer than in the gas, and so is partly reacted. On Al₂O₃ the precursor is taken up by reacting (O–H* + MoOCl₄ → O–MoOCl₃* + HCl), at about 10^4 s⁻¹. Its calculated uptake is within tenfold on the two by all 3 methods. It's over 1 s⁻¹ on both by all 3 methods."}}, "run_times": {"about": "Measured hours of all the calculations that this pair draws on, most of which other records share. A card is a GPU.", "programs": ["dft", "dft", "PET-MAD-S 1.6.0", "dft-python", "simple-dftd3 1.7"], "r²SCAN+rVV10": {"core_hours": 2853.02}, "rev-vdW-DF2": {"core_hours": 273.32}, "optB88-vdW": {"core_hours": 299.08}, "HSE06-D3(BJ)": {"core_hours": 21.0, "card_hours": 0.2}, "ωB97M-V": {"core_hours": 23.27, "card_hours": 0.28}, "searches, and other runs": {"core_hours": 1776.38, "card_hours": 0.33}}}